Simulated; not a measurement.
{"formula": "C6H11N3", "space_group": "C2/c", "property": "point defect", "of": {"defect": "H vacancy", "site": ["H", "8f", 0.2481, 0.4186, 0.2321]}, "method": {"name": "DD-RSH-CAM supercell at one k-point, with the atoms held where r²SCAN+rVV10 left them after a search in PBEsol, and corrected for its size", "program": "VASP 6.6.1, with our DFT code for the band gap and the permittivities, and pydefect 0.10.1 for the correction"}, "notes": ["The remaining notes are on the crystal's structure and ground state.", "In a crystal of molecules, the gap in r²SCAN+rVV10 was typically 35 to 45% narrower than by G₀W₀ in our tests."], "caution": "Some of these results are doubtful; see the notes after them.", "values": {"host_band_gap_eV": 7.54, "stable_charges": [1, 0, -1], "transition_levels": [{"charges": "+1/0", "above_valence_band_eV": 3.56, "below_conduction_band_eV": 3.98}, {"charges": "0/-1", "above_valence_band_eV": 5.9, "below_conduction_band_eV": 1.64}]}, "structure": {"cell": {"a": 18.629, "b": 7.373, "c": 9.602, "beta": 101.21}, "sites": [["C", "8f", 0.049, 0.2235, 0.0972], ["C", "8f", 0.0766, 0.3555, -0.0039], ["C", "8f", 0.1001, 0.0807, 0.6864], ["C", "8f", 0.1586, 0.1373, 0.0509], ["C", "8f", 0.1558, 0.2173, 0.6544], ["C", "8f", 0.2286, 0.1232, 0.6586], ["H", "8f", 0.0089, 0.1883, 0.4318], ["H", "8f", 0.0447, 0.3409, 0.8872], ["H", "8f", 0.0459, 0.1421, 0.6764], ["H", "8f", 0.0605, 0.2759, 0.207], ["H", "8f", 0.072, 0.4965, 0.0274], ["H", "8f", 0.1162, 0.0299, 0.7958], ["H", "8f", 0.137, 0.2745, 0.5484], ["H", "8f", 0.1619, 0.3268, 0.7321], ["H", "8f", 0.2321, 0.2841, 0.3751], ["H", "8f", 0.2481, 0.4186, 0.2321], ["H", "8f", 0.2653, 0.0922, 0.0396], ["N", "8f", 0.0951, 0.067, 0.0851], ["N", "8f", 0.1529, 0.3031, 0.002], ["N", "8f", 0.2185, 0.0318, 0.0621]], "relaxed_in": "r²SCAN+rVV10", "starting_structure": "a measured one from the Crystallography Open Database"}, "ground_state": {"method": "r²SCAN+rVV10", "program": "our DFT code", "energy_above_hull_meV_per_atom": 141, "magnetic_order": "none"}, "notes_on_the_results": {"notes": ["Charges from +3 to −1 were calculated, in a supercell of 160 atoms whose images lie 10.0 Å apart. There, at one mean-value k-point, away from Γ, VASP relaxed ten defect structures with PBEsol, and then, with r²SCAN+rVV10, the best at each charge that the defect held. A relaxation stops, often at its first step in the second functional, once it is predicted to gain under 4 meV more in the first or 8 meV in the second, and that gain is counted. One that runs out of steps may have up to 50 meV left. The size correction (after Kumagai and Oba) uses a static permittivity of 2.9 to 3.5 by axis. Of two sites it is on the one that is lowest at a charge of +1, by 0.75 eV in PBEsol. Its other charges were started only there, and on another site its levels may differ. Of the eleven sites that H has, only three were calculated.", "VASP then ran DD-RSH-CAM on three of the defect's structures and on the perfect cell, with the atoms held. Those are the states that were stable in r²SCAN or might become so, and the hybrid hasn't tested any other charge. The valence-band top is the perfect cell's highest level, moved by r²SCAN's step from its k-point to the true top, and the gap of 7.5 eV is DD-RSH-CAM's by our DFT code. DD-RSH-CAM's share of exact exchange falls from 100% at short range to 39% at long range, which is the inverse of the crystal's electronic permittivity, and is half way between at 0.4 Å.", "As the Fermi level rises through the gap, the defect's charge goes from +1 to 0, then −1. (+1/0) lies 3.56 eV above the valence-band top and 3.98 eV below the conduction-band bottom. (0/−1) lies 5.90 eV above the valence-band top and 1.64 eV below the conduction-band bottom.", "Counting from the valence-band top, the study from r²SCAN+rVV10's energies, in HSE06's gap of 5.4 eV, has (+1/0) at 2.08 eV; (0/−1) at 4.23 eV. That puts (+1/0) 3.29 eV and (0/−1) 1.14 eV below HSE06's conduction-band bottom.", "At a charge of +1, its nearest C (at first 1.10 Å away) moves about 0.15 Å outwards, and one H and one N have formed a bond of 1.03 Å. At a charge of 0, with one unpaired electron and 66% of the atoms' spin on one C, its nearest C (at first 1.10 Å away) moves about 0.2 Å outwards. At a charge of −1, its nearest C (at first 1.10 Å away) moves by under 0.05 Å on average.", "At a charge of +1, DD-RSH-CAM leaves a force of 1.3 eV/Å, net of any in the perfect cell, on an atom, so that state might gain up to some tenths of an eV by relaxing.", "It didn't settle on every site, so a lower one may have been missed.", "The remaining notes are on the crystal's structure and ground state.", "Its volume ends 6% smaller than in the measured structure from which it began. The calculation leaves out thermal and zero-point expansion."], "on_the_method": {"known_error": "This sort of defect wasn't checked systematically, but donors' levels deeper than 0.1 eV were 0.4 eV from measured ones on average, and anion vacancies' 0.2 eV."}}, "run_times": {"this_property": ["Our DFT code, r²SCAN DFPT permittivity and Born charges with their ground state (80 atoms, 15 k-points, further k-points of its own for the field's response): 17 s on 16 vCPUs (AMD EPYC).", "Our DFT code, RPA@r²SCAN dielectric matrix at one q-point with its ground state (80 atoms, 3 k-points, 2,699 empty bands, 100 eV screening cutoff): 4.8 min on 16 vCPUs (Intel Xeon).", "Our DFT code, DD-RSH-CAM single point (80 atoms, 9 k-points): 2.8 min on 16 vCPUs (Intel Xeon).", "Our DFT code, DD-RSH-CAM's screened stand-in single point with band energies (80 atoms, 9 k-points, bands at 3 k-points): 7.4 min on 16 vCPUs (Intel Xeon).", "Our DFT code, r²SCAN single point, 2 runs (80 atoms): 8 s (15 k-points) and 40 s (72 k-points) on 16 vCPUs (Intel Xeon).", "Our DFT code, r²SCAN single point with band energies, 3 runs (80 atoms): from 11 s (15 k-points, bands at 16 k-points) to 25 s (15 k-points, bands at 51 k-points) on 16 vCPUs, summing to 54 s.", "Our DFT code, HSE06 single point with band energies (80 atoms, 9 k-points, bands at 2 k-points): 4.7 min on 16 vCPUs (Intel Xeon).", "Our DFT code, r²SCAN DFPT Γ-point phonons, permittivity and Born charges with their ground state (80 atoms, 15 k-points, further k-points of its own for the field's response): 3.6 min on 16 vCPUs (Intel Xeon).", "pydefect, finite-size charge corrections, 10 runs: 2 to 4 s each on 4 vCPUs, summing to 24 s.", "Its runs, timed or not, include those on the perfect crystal, and the semilocal search for the defect's structures."]}}